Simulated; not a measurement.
{"formula": "Tl2ReI2Br4", "space_group": "C2/m", "property": "magnetic ground state among collinear orders", "method": {"name": "r²SCAN+rVV10", "program": "dft", "known_error": "On insulators without a U in our tests, it told rightly whether a magnet has a net moment or is an antiferromagnet in 124 of 135, missed measured ordered moments by 0.4 μB on average, and gave an order to 9 of 22 that really have none. Its competing phases and elements may have used any of our builds. Put on one zero, their energies agreed within 0.13 meV per atom in nine of ten, but about one magnetic run in fifty ended in another state."}, "notes": ["The moments are spins alone, and a site's is that within a sphere whose radius is about 0.4 of its atom's shortest bond. That holds only a third to three quarters of a 4d or 5d ion's spin.", "A label such as Br1 counts that element's sites, in the structure's order.", "The values with spin–orbit coupling rest on a further run, with no atom moved and the spins started along c. All the others leave it out.", "The crystal's structure is within 0.1 Å of space group I4/m.", "Without a U, the gap in r²SCAN+rVV10 of a compound with moments on an open d shell can be several times too narrow.", "With spin–orbit coupling a gap in r²SCAN+rVV10 is usually too narrow, so it needn't be nearer the real one than the gap without.", "The magnetic orders were compared without spin–orbit coupling, which is strong on Re, and can change which is lowest."], "caution": "Some of these results are doubtful; see the notes after them.", "structure": {"cell": {"a": 10.194, "b": 11.176, "c": 7.198, "beta": 135.12}, "sites": [["Tl", "4h", 0, 0.2496, 0.5], ["Re", "2a", 0, 0, 0], ["I", "4g", 0, 0.2443, 0], ["Br", "4i", 0.1901, 0, 0.4834], ["Br", "4i", 0.2927, 0, 0.1037]], "relaxed_in": "r²SCAN+rVV10", "starting_structure": "a calculated one from the Alexandria database"}, "values": {"magnetic_order": "antiferromagnetic", "kind_of_order_is_decided_in_this_method": true, "net_moment_μB_per_formula_unit": 0.0, "site_moments_μB": {"Re": [1.91, -1.91], "Br1": [0.04, -0.04], "Br2": [0.04, -0.04]}, "with_spin_orbit": {"sizes_of_spin_moments_μB": {"Re": 1.86}}, "without_it_on_the_same_k_points": {"sizes_of_spin_moments_μB": {"Re": 1.91}}, "list_of_orders": [{"order": "the ground state's order (spins opposed in all of the Re–Re pairs at 7.20 Å and all at 7.55 Å)", "energy_meV_per_magnetic_atom": -17.4}, {"order": "spins opposed in all of the Re–Re pairs at 7.20 Å and none at 7.55 Å", "energy_meV_per_magnetic_atom": -17.2}, {"order": "spins opposed in none of the Re–Re pairs at 7.20 Å and all at 7.55 Å", "energy_meV_per_magnetic_atom": -12.0}, {"order": "spins opposed in half of the Re–Re pairs at 7.20 Å and half at 7.55 Å", "energy_meV_per_magnetic_atom": -11.8}, {"order": "parallel spins", "energy_meV_per_magnetic_atom": 0}]}, "ground_state": {"method": "r²SCAN+rVV10", "program": "dft", "energy_above_hull_meV_per_atom": 1}, "notes_on_the_results": {"notes": ["By their coarse meshes of k-points, the list's energies can be several meV off.", "Spins are opposed in all of the Re–Re pairs at 7.20 Å and in half at 7.56 Å. The spins form alternating (001) layers, 5.1 Å apart. With its spins parallel, the net moment is 3.00 μB per formula unit, which counts the spin outside the spheres too.", "This is the lowest state found from 15 collinear starts. The list's distances and energies, per Re, are from rougher runs with fewer k-points, on one structure close to the final one. With the two compared states relaxed and with the full k-points, this state lies 17.2 meV per Re below parallel spins.", "Parallel spins gain 53 meV per Re by a distortion that changes the crystal's symmetry, to which an opposed order led, and the comparison allows for that."]}}